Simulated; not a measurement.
{"material": "Hf0.5Zr0.5O2 with V on 12.5% of the cation sites and compensating vacancies on 3.12% of the cation sites, stress-free", "wanted": "its permittivity, stiffness and piezoelectric constants", "series": ["Hf0.5Zr0.5O2 with 4 X on cation sites and 1 cation vacancy, in a cell of 32 formula units, stress-free: the element X changes", "Fluorite oxides with 4 V on cation sites and 1 cation vacancy, in a cell of 32 formula units, stress-free: the host changes"], "method": "Plane-wave PAW DFT in our DFT code, at 0 K, in a neutral periodic cell of 32 formula units, Zr14Hf13V4O64, with a smooth cutoff centred at 570 eV (510 in HSE06). Structures were searched with the learned potential PET-MAD, and relaxed on the forces of r²SCAN+rVV10. The cations are in one fixed quasi-random arrangement. Vacancies and guest anions are on the lowest sites that a search of each stress-free phase found. The search for the tetragonal phase leans against forms in which Hf and Zr lose their eighth bond, so such a form can lie lower. The cell's edges are relaxed and its angles held, but for the monoclinic one. Values in r²SCAN, PBEsol, LDA and HSE06 are each relaxed again in that functional, on its own lattice. Gaps are between the last filled and the first empty level on four k-points that include Γ, after a search for lower electronic states. Optical permittivities and Born charges are by perturbation theory, on k-points that our DFT code refines. The ions' harmonic response, the stiffness and the Berry phases are by finite differences on the k-point (¼, ¼, ¼), and in HSE06 on those four points.", "definitions": "Permittivities are relative and at fixed strain, stiffnesses are at fixed field, and piezoelectric constants are the proper ones. All are those of one domain, with no part from moving walls, hopping defects or a change of phase. Axes 1, 2 and 3 are x, y and z, which lie along or near each cell's a, b and c. In the polar phase a is the long axis, and c points along the polarisation as counted from the fluorite structure. The tetragonal phase has a cell like the fluorite's, and its fourfold axis is that of its largest shift, which is usually a. d33f is along c, with the plane across it clamped. A mean is a third of the trace. The effective polar frequency is that at which one vibration with all the Born charges' strength would give the ions' part of the permittivity. The shifts are means along axis 3, for a field or a strain along it, and linearity is tested only there. Coordinations are Hoppe's effective ones.", "known_errors": ["Mean errors of r²SCAN+rVV10 against measurements at room temperature, with marks that were set beforehand: monoclinic and polar fluorites' static permittivity, 17% on 4 values (mark 25%); bulk yttria-stabilised zirconia's static permittivity, 21% on 4 values (mark 20%) and 44% on 1 change with doping, which misses; doped tetragonal and cubic films' static permittivity, 41% on 6 values (mark 25%), which misses; yttria-stabilised zirconia's optical permittivity, 9% on 1 value (mark 10%).", "For HfO2 and its alloys alone, the sizes were off by these amounts: static permittivity −31 to +145% (8 values).", "For ZrO2 and its alloys alone, the sizes were off by these amounts: static permittivity −11 to +27% (6 values); optical permittivity +9% (1 value).", "Laboratories differ by up to about half on these permittivities. Stiffnesses, piezoelectric constants, strained films and uncompensated vacancies weren't checked against measurements.", "Against denser k-meshes, in one or two doped cells, the semilocal permittivities, stiffnesses and e33 moved by 0.2% at most, and the shears' e by under 2%, but the one k-point splits tetragonal HfO2's two equal principal values by up to 6%.", "In 16 polar cells VASP, along our DFT code's patterns of shifts, differed on average by 2.9% in the ions' part of ε33, 3.7% in e33 and 0.6% in C33.", "In 3 doped hafnias, the standard deviation between two or three quasi-random arrangements was 0 to 2% in the monoclinic phase's mean static permittivity, 1 to 5% in the polar one's, 18 to 39% in the tetragonal one's and 7 to 43% in e33.", "In 5 doped zirconias, the standard deviation between two or three quasi-random arrangements was 0 to 1% in the monoclinic phase's mean static permittivity, 1 to 10% in the polar one's, 2 to 7% in the tetragonal one's and 3 to 32% in e33."], "doubts": ["Some of these results are doubtful; see the notes after them."], "phases": {"polar orthorhombic (Pca2₁)": {"mean_static_permittivity": {"r²SCAN+rVV10": 34.9, "r²SCAN": 31.9, "PBEsol": 34.4, "LDA": 28.1, "HSE06": 28.9}, "static_permittivity_11_22_33": {"r²SCAN+rVV10": [26.2, 31.0, 47.4], "r²SCAN": [22.7, 35.8, 37.2], "PBEsol": [27.5, 31.2, 44.5], "LDA": [24.4, 25.3, 34.5], "HSE06": [21.2, 33.5, 32.2]}, "mean_optical_permittivity": {"r²SCAN+rVV10": 5.15, "r²SCAN": 5.07, "PBEsol": 5.64, "LDA": 5.73, "HSE06": 4.63}, "e33_C_per_m2": {"r²SCAN+rVV10": -2.65, "r²SCAN": -2.25, "PBEsol": -2.37, "LDA": -2.03, "HSE06": -1.68}, "e31_C_per_m2": {"r²SCAN+rVV10": -6.14, "r²SCAN": -3.16, "PBEsol": -5.43, "LDA": -3.09, "HSE06": -2.27}, "e32_C_per_m2": {"r²SCAN+rVV10": -3.29, "r²SCAN": -1.69, "PBEsol": -3.23, "LDA": -2.74, "HSE06": -1.19}, "e15_C_per_m2": {"r²SCAN+rVV10": -0.78, "r²SCAN": -0.37, "PBEsol": -1.0, "LDA": -0.4, "HSE06": -0.36}, "e24_C_per_m2": {"r²SCAN+rVV10": 0.4, "r²SCAN": 0.32, "PBEsol": 0.4, "LDA": 0.16, "HSE06": 0.36}, "d33_pm_per_V": {"r²SCAN+rVV10": 1.7, "r²SCAN": -6.5, "PBEsol": 0.3, "LDA": -3.1, "HSE06": -5.4}, "d31_pm_per_V": {"r²SCAN+rVV10": -193.2, "r²SCAN": -17.9, "PBEsol": -109.6, "LDA": -10.9, "HSE06": -13.8}, "d32_pm_per_V": {"r²SCAN+rVV10": -1.4, "r²SCAN": 1.7, "PBEsol": -3.4, "LDA": -6.6, "HSE06": 1.3}, "d15_pm_per_V": {"r²SCAN+rVV10": -107.9, "r²SCAN": -18.9, "PBEsol": -118.6, "LDA": -8.9, "HSE06": -16.8}, "d24_pm_per_V": {"r²SCAN+rVV10": 23.0, "r²SCAN": 5.4, "PBEsol": 12.1, "LDA": 0.7, "HSE06": 7.1}, "d33f_pm_per_V": {"r²SCAN+rVV10": -11.39, "r²SCAN": -7.88, "PBEsol": -10.19, "LDA": -7.32, "HSE06": -6.44}, "C11_C22_C33_GPa": {"r²SCAN+rVV10": [160, 306, 312], "r²SCAN": [172, 309, 280], "PBEsol": [170, 288, 299], "LDA": [270, 304, 322], "HSE06": [166, 302, 277]}, "C23_C13_C12_GPa": {"r²SCAN+rVV10": [103, 45, 66], "r²SCAN": [106, 32, 85], "PBEsol": [97, 51, 63], "LDA": [104, 84, 100], "HSE06": [104, 32, 80]}, "C44_C55_C66_GPa": {"r²SCAN+rVV10": [61, 19, 72], "r²SCAN": [62, 21, 62], "PBEsol": [55, 25, 70], "LDA": [57, 61, 84], "HSE06": [64, 22, 58]}, "Hill_bulk_and_shear_moduli_GPa": {"r²SCAN+rVV10": [92, 44], "r²SCAN": [126, 56], "PBEsol": [100, 47], "LDA": [160, 77], "HSE06": [122, 55]}, "gap_eV": {"r²SCAN+rVV10": 2.09, "r²SCAN": 2.21, "PBEsol": 1.81, "LDA": 1.58, "HSE06": 3.59}, "lattice_constants_A": {"r²SCAN+rVV10": [5.314, 4.992, 5.055], "r²SCAN": [5.371, 4.999, 5.079], "PBEsol": [5.298, 4.988, 5.05], "LDA": [5.221, 4.941, 5.005], "HSE06": [5.385, 4.991, 5.084]}, "what_explains_them_in_r²SCAN+rVV10": {"volume_per_cation_site_A3": 33.52, "density_g_per_cm3": 7.47, "by_element": {"V": {"coordination": 4.2, "bond_A": 1.792, "bader_charge_e": 2.34, "mean_born_charge_e": 5.27, "shift_against_O_pm_per_MV_per_cm": 1.16, "shift_against_O_pm_per_percent_of_strain": -0.93}, "Hf": {"coordination": 6.3, "bond_A": 2.112, "bader_charge_e": 2.73, "mean_born_charge_e": 5.38, "shift_against_O_pm_per_MV_per_cm": 2.08, "shift_against_O_pm_per_percent_of_strain": -1.47}, "Zr": {"coordination": 6.2, "bond_A": 2.118, "bader_charge_e": 2.68, "mean_born_charge_e": 5.37, "shift_against_O_pm_per_MV_per_cm": 2.86, "shift_against_O_pm_per_percent_of_strain": -2.07}, "O": {"coordination": 2.8, "bond_A": 2.047, "bader_charge_e": -1.29, "mean_born_charge_e": -2.6}}, "largest_shear_stress_that_the_held_shape_leaves_GPa": 0.8, "anions'_mean_polar_shift_A": 0.196, "vacancies'_and_guest_anions'_sites": [{"what": "cation vacancy", "bonded_sites": ["O", "O", "O", "O", "O", "O", "O"], "nearest_dopant_A": 3.7}], "effective_polar_frequency_per_cm": 248, "ions'_part_of_the_permittivity_33": {"linear": 42.3, "between fields of ±1 MV/cm": 51.5}, "with_the_ions_clamped": {"e33_C_per_m2": 0.5, "C33_GPa": 431}, "ions'_part_of_e33_C_per_m2": {"linear": -3.15, "between strains of ±0.5%": -3.26}}}, "tetragonal (P4₂/nmc)": {"mean_static_permittivity": {"r²SCAN+rVV10": 29.3, "r²SCAN": 30.0, "PBEsol": 31.1, "LDA": 30.1, "HSE06": 29.0}, "static_permittivity's_principal_values": {"r²SCAN+rVV10": [21.1, 30.6, 36.3], "r²SCAN": [21.4, 31.4, 37.0], "PBEsol": [22.4, 32.2, 38.6], "LDA": [21.6, 30.7, 38.2], "HSE06": [21.3, 30.1, 35.8]}, "mean_optical_permittivity": {"r²SCAN+rVV10": 5.09, "r²SCAN": 5.05, "PBEsol": 5.56, "LDA": 5.61, "HSE06": 4.64}, "Hill_bulk_and_shear_moduli_GPa": {"r²SCAN+rVV10": [176, 50]}, "gap_eV": {"r²SCAN+rVV10": 2.38, "r²SCAN": 2.44, "PBEsol": 2.12, "LDA": 2.03, "HSE06": 3.83}, "lattice_constants_A": {"r²SCAN+rVV10": [5.248, 5.052, 5.046], "r²SCAN": [5.273, 5.065, 5.057], "PBEsol": [5.238, 5.048, 5.042], "LDA": [5.175, 5.006, 5.004], "HSE06": [5.268, 5.059, 5.05]}, "share_of_Hf_and_Zr_with_eight_bonds_of_those_that_vacancies_allow": {"r²SCAN+rVV10": 0.44, "r²SCAN": 0.37, "PBEsol": 0.41, "LDA": 0.41, "HSE06": 0.37}, "what_explains_them_in_r²SCAN+rVV10": {"volume_per_cation_site_A3": 33.45, "density_g_per_cm3": 7.486, "by_element": {"V": {"coordination": 4.2, "bond_A": 1.76, "bader_charge_e": 2.32, "mean_born_charge_e": 5.0, "shift_against_O_pm_per_MV_per_cm": 0.65}, "Hf": {"coordination": 6.3, "bond_A": 2.116, "bader_charge_e": 2.73, "mean_born_charge_e": 5.38, "shift_against_O_pm_per_MV_per_cm": 1.3}, "Zr": {"coordination": 6.5, "bond_A": 2.137, "bader_charge_e": 2.69, "mean_born_charge_e": 5.42, "shift_against_O_pm_per_MV_per_cm": 1.11}, "O": {"coordination": 2.8, "bond_A": 2.04, "bader_charge_e": -1.29, "mean_born_charge_e": -2.59}}, "largest_shear_stress_that_the_held_shape_leaves_GPa": 1.3, "anions'_mean_tetragonal_shift_along_a_b_c_A": [0.35, 0.01, 0.05], "vacancies'_and_guest_anions'_sites": [{"what": "cation vacancy", "bonded_sites": ["O", "O", "O", "O", "O", "O", "O", "O"], "nearest_dopant_A": 3.6}], "effective_polar_frequency_per_cm": 273, "ions'_part_of_the_permittivity_33": {"linear": 28.8, "between fields of ±1 MV/cm": 28.9}}}, "monoclinic (P2₁/c)": {"mean_static_permittivity": {"r²SCAN+rVV10": 20.6, "r²SCAN": 21.1, "PBEsol": 21.6, "LDA": 20.5, "HSE06": 20.6}, "static_permittivity's_principal_values": {"r²SCAN+rVV10": [17.0, 21.6, 23.1], "r²SCAN": [17.4, 22.0, 23.9], "PBEsol": [17.9, 22.7, 24.3], "LDA": [17.0, 21.6, 22.9], "HSE06": [17.1, 21.4, 23.5]}, "mean_optical_permittivity": {"r²SCAN+rVV10": 4.98, "r²SCAN": 4.94, "PBEsol": 5.43, "LDA": 5.48, "HSE06": 4.53}, "Hill_bulk_and_shear_moduli_GPa": {"r²SCAN+rVV10": [188, 81]}, "gap_eV": {"r²SCAN+rVV10": 2.4, "r²SCAN": 2.43, "PBEsol": 2.12, "LDA": 2.09, "HSE06": 3.78}, "lattice_constants_A": {"r²SCAN+rVV10": [5.332, 5.077, 5.133], "r²SCAN": [5.354, 5.095, 5.139], "PBEsol": [5.32, 5.074, 5.134], "LDA": [5.263, 5.029, 5.1], "HSE06": [5.352, 5.095, 5.126]}, "what_explains_them_in_r²SCAN+rVV10": {"angles_deg": [90.0, 90.0, 98.0], "volume_per_cation_site_A3": 34.4, "density_g_per_cm3": 7.279, "by_element": {"V": {"coordination": 4.1, "bond_A": 1.774, "bader_charge_e": 2.33, "mean_born_charge_e": 5.11, "shift_against_O_pm_per_MV_per_cm": 0.57}, "Hf": {"coordination": 6.6, "bond_A": 2.119, "bader_charge_e": 2.72, "mean_born_charge_e": 5.25, "shift_against_O_pm_per_MV_per_cm": 0.57}, "Zr": {"coordination": 6.5, "bond_A": 2.127, "bader_charge_e": 2.68, "mean_born_charge_e": 5.38, "shift_against_O_pm_per_MV_per_cm": 0.64}, "O": {"coordination": 2.9, "bond_A": 2.051, "bader_charge_e": -1.28, "mean_born_charge_e": -2.56}}, "vacancies'_and_guest_anions'_sites": [{"what": "cation vacancy", "bonded_sites": ["O", "O", "O", "O", "O", "O", "O"], "nearest_dopant_A": 3.3}], "effective_polar_frequency_per_cm": 338, "ions'_part_of_the_permittivity_33": {"linear": 16.6, "between fields of ±1 MV/cm": 16.7}}}}, "changes": {"from": "Hf0.5Zr0.5O2, stress-free", "the polar phase's mean static permittivity": {"r²SCAN+rVV10": 12.0, "r²SCAN": 8.3, "PBEsol": 10.2, "LDA": 5.4, "HSE06": 6.2, "methods_agree_on_the_sign": "yes"}, "the polar phase's e33, in C/m²": {"r²SCAN+rVV10": -1.13, "r²SCAN": -0.88, "PBEsol": -0.93, "LDA": -0.42, "HSE06": -0.33, "methods_agree_on_the_sign": "yes"}, "the polar phase's d33 with its plane clamped, in pm/V": {"r²SCAN+rVV10": -7.51, "r²SCAN": -4.4, "PBEsol": -6.37, "LDA": -3.16, "HSE06": -3.12, "methods_agree_on_the_sign": "yes"}, "the tetragonal phase's mean static permittivity": {"r²SCAN+rVV10": -30.9, "r²SCAN": -47.3, "PBEsol": -32.3, "LDA": -16.1, "HSE06": -33.9, "methods_agree_on_the_sign": "yes"}, "the monoclinic phase's mean static permittivity": {"r²SCAN+rVV10": 2.1, "r²SCAN": 2.3, "PBEsol": 2.2, "LDA": 2.0, "HSE06": 2.5, "methods_agree_on_the_sign": "yes"}}, "r²SCAN+rVV10_structure_of_the_polar_phase": {"cell_A": [[10.627, 0.0, 0.0], [0.0, 9.983, 0.0], [0.0, 0.0, 10.111]], "fractional_positions": {"V": "0.9631 0.0075 0.9902; 0.7844 0.5120 0.7306; 0.4724 0.4957 0.4862; 0.5363 0.2302 0.2313", "Hf": "0.9794 0.9887 0.5025; 0.0186 0.7670 0.2560; 0.9863 0.5038 0.4947; 0.0174 0.2637 0.7474; 0.7392 0.2690 0.5128; 0.5088 0.7380 0.7327; 0.5246 0.7630 0.2583; 0.4816 0.4835 0.0193; 0.5224 0.2610 0.7560; 0.2685 0.9905 0.2519; 0.2325 0.7521 0.0094; 0.2334 0.7636 0.5087; 0.2373 0.2513 0.0007", "Zr": "0.0094 0.7659 0.7601; 0.9855 0.4898 0.9989; 0.0057 0.2593 0.2561; 0.7515 0.9776 0.7354; 0.7710 0.9814 0.2545; 0.7309 0.7519 0.0002; 0.7630 0.5073 0.2508; 0.7407 0.2632 0.9932; 0.4823 0.9746 0.9917; 0.4953 0.9911 0.5078; 0.2675 0.9991 0.7509; 0.2698 0.4965 0.7555; 0.2567 0.4899 0.2572; 0.2311 0.2531 0.4992", "O": "0.8458 0.8539 0.8718; 0.8970 0.8724 0.6368; 0.8791 0.8615 0.3677; 0.8965 0.8648 0.1154; 0.9296 0.5870 0.8184; 0.8157 0.5874 0.5879; 0.9347 0.5939 0.3200; 0.8178 0.5862 0.0682; 0.8596 0.3594 0.8631; 0.9046 0.3595 0.6147; 0.8521 0.3658 0.3744; 0.8906 0.3495 0.1180; 0.9297 0.0943 0.8433; 0.8187 0.0998 0.5800; 0.9190 0.1036 0.3351; 0.8155 0.0875 0.0725; 0.5980 0.8584 0.8712; 0.6204 0.8866 0.6248; 0.6079 0.9224 0.3588; 0.6400 0.8906 0.1175; 0.6865 0.6244 0.8110; 0.5511 0.6128 0.5746; 0.6820 0.6680 0.3078; 0.5678 0.6501 0.0780; 0.5971 0.3704 0.9055; 0.6775 0.3799 0.6720; 0.5936 0.4028 0.4166; 0.6355 0.3823 0.1481; 0.6784 0.1387 0.8379; 0.5772 0.1622 0.5798; 0.6744 0.1781 0.3171; 0.5635 0.1471 0.0877; 0.3463 0.8611 0.8798; 0.3849 0.8547 0.6278; 0.3688 0.8671 0.3799; 0.3934 0.8514 0.1273; 0.4313 0.5926 0.8422; 0.3147 0.6025 0.5884; 0.4305 0.5972 0.3388; 0.3152 0.5842 0.0831; 0.3590 0.3526 0.8851; 0.4145 0.3792 0.6319; 0.3408 0.3852 0.4023; 0.3967 0.3455 0.1507; 0.4341 0.0927 0.8255; 0.3271 0.0966 0.5758; 0.4346 0.1265 0.3174; 0.3155 0.0846 0.0718; 0.0839 0.8961 0.9092; 0.1394 0.8912 0.6427; 0.1204 0.9008 0.3879; 0.1547 0.8733 0.1481; 0.1760 0.6592 0.8335; 0.0649 0.6630 0.5795; 0.1789 0.6557 0.3383; 0.0683 0.6489 0.0826; 0.1120 0.3896 0.8781; 0.1471 0.3882 0.6304; 0.1013 0.3889 0.3785; 0.1377 0.3742 0.1277; 0.1784 0.1571 0.8280; 0.0710 0.1504 0.5816; 0.1787 0.1577 0.3197; 0.0564 0.1220 0.0696"}}, "notes_on_the_results": {"doubts": ["In r²SCAN and HSE06 the polar cell lies 30 to 31% of the way from the pure phase to the monoclinic phase or the tetragonal phase, so its piezoelectric constants can be far from an undistorted one's.", "The polar phase's softest strain has a modulus of 5 GPa in r²SCAN+rVV10, 20 GPa in r²SCAN, 8 GPa in PBEsol, 45 GPa in LDA and 20 GPa in HSE06, so the constants d that involve it are uncertain.", "The polar phase's ions don't respond linearly to fields of ±1 MV/cm in r²SCAN+rVV10, so its linear values may hold only for much smaller ones.", "In every method the tetragonal cell has distorted with the cell's own period, and only 37 to 44% of the Hf and Zr that could have eight bonds keep them. That can halve its permittivity."]}, "run_times": ["one phase's search with PET-MAD, and its r²SCAN+rVV10 relaxations in our DFT code, 6 runs (95 atoms): 357 to 960 s each on 8 vCPUs (AMD EPYC).", "r²SCAN+rVV10 relaxations and responses to fields and strains, for 3 phases, in our DFT code (95 atoms): 4,395 s on 16 vCPUs (AMD EPYC).", "the phases relaxed again in r²SCAN, in our DFT code, with steps from PET-MAD (95 atoms): 285 s on 8 vCPUs (AMD EPYC).", "r²SCAN relaxations and responses to fields and strains, for 3 phases, in our DFT code (95 atoms): 1,434 s on 16 vCPUs (AMD EPYC).", "the phases relaxed again in PBEsol, in our DFT code, with steps from PET-MAD (95 atoms): 135 s on 8 vCPUs (AMD EPYC).", "PBEsol relaxations and responses to fields and strains, for 3 phases, in our DFT code (95 atoms): 1,572 s on 16 vCPUs (AMD EPYC).", "the phases relaxed again in LDA, in our DFT code, with steps from PET-MAD (95 atoms): 241 s on 8 vCPUs (AMD EPYC).", "LDA relaxations and responses to fields and strains, for 3 phases, in our DFT code (95 atoms): 1,241 s on 16 vCPUs (AMD EPYC).", "HSE06 relaxations and responses to fields and strains, for 3 phases, in our DFT code (95 atoms): 518 s on one H200."]}